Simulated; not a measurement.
{"formula": "HfVMn4", "space_group": "R3m", "property": "Bader charges", "method": {"name": "r²SCAN, with Bader's analysis of the density", "program": "our DFT code", "known_error": "In our tests on over 100 crystals, our DFT code's and VASP's mean charges of an element differed by 0.01 e in the median, and by about 0.3 e at most, in perchlorates, where our DFT code's match a calculation with all the electrons."}, "notes": ["Sites are numbered by element in the order of the structure's list, and are given only where an element's atoms differ by 0.05 e or more.", "A Bader charge is not an oxidation state: in a salt it's usually smaller, and in an alloy it also counts how the atoms share the space.", "Our own script averages the atoms' charges, and gives any maximum of the density on a bond between two like atoms of a non-metal or metalloid to those atoms.", "Electrons between the atoms, as in an electride, count as an atom's unless the density has a maximum there.", "The values leave out spin–orbit coupling.", "The remaining notes are on the crystal's structure and ground state.", "r²SCAN can give a metal moments that are too large, or that the real one lacks, and can choose the wrong order.", "r²SCAN's large moments on Mn made several metals' volumes over 5% too large in our tests."], "structure": {"cell": {"a": 5.117, "c": 11.791}, "sites": [["Hf", "3a", 0, 0, 0], ["V", "3a", 0, 0, 0.2547], ["Mn", "3a", 0, 0, 0.6282], ["Mn", "9b", 0.1669, 0.8331, 0.4614]], "relaxed_in": "r²SCAN", "starting_structure": "a calculated one from the Alexandria database"}, "values": {"mean_charges_e": {"Hf": 1.27, "V": 0.63, "Mn": -0.48}, "charges_of_unlike_sites_e": {"Mn1": -0.52, "Mn2": -0.46}, "mean_basin_volumes_Å3": {"Hf": 15.1, "V": 13.6, "Mn": 15.1}}, "ground_state": {"method": "r²SCAN", "program": "our DFT code", "energy_above_hull_meV_per_atom": 140, "magnetic_order": "ferrimagnetic"}, "notes_on_the_results": {"notes": ["The remaining notes are on the crystal's structure and ground state.", "The crystal's relaxation began in space group F-43m with 6 atoms in the primitive cell, and didn't keep that symmetry."]}, "run_times": {"this_property": ["Our DFT code, r²SCAN single point with Bader charges (6 atoms, 10×10×10 k-mesh, spin-polarised): 4.0 min on 4 vCPUs (Intel Xeon)."]}}